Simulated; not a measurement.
{"formula": "Y6Ge3TeS2", "space_group": "C2/m", "property": "optical response and colour of a metal", "method": {"name": "r²SCAN+rVV10", "program": "dft", "known_error": "In our tests on 21 metals, its reflectance near 633 nm missed the measured one by 4 percentage points in the median, but by 19 to 28 in copper, TiN and AuAl₂, and in an earlier test by 38 in VN."}, "notes": ["The spectrum is that of independent particles, without local fields or spin–orbit coupling. The free electrons' damping isn't calculated, but taken as 0.1 eV. The transitions between bands are smeared by 0.1 eV, and their lifetimes, which would smooth peaks and dips, are left out.", "A reflectance is a flat surface's at normal incidence, and the colour is that of its mirror reflection in daylight. They and ε are means over polarisations. The film is free-standing and has that mean ε, and the sunlight is AM1.5G. The sphere is far smaller than the wavelength, and a value for a range is a mean over photon energy.", "The lowest plasmon is taken as the first energy at which ε₁ rises through zero with an ε₂ under 2, or under 5 if that zero is sharp. The strongest peak of energy loss can lie far higher. Over 8 eV ε₁ often grazes zero, so the plasmon can be many eV wide, and another zero could have counted. Its energy hasn't been tested against measurement."], "structure": {"cell": {"a": 17.967, "b": 4.108, "c": 8.281, "beta": 103.54}, "sites": [["Y", "4i", 0.1663, 0, 0.0866], ["Y", "4i", 0.1749, 0, 0.5841], ["Y", "4i", 0.4992, 0, 0.2303], ["Ge", "2a", 0, 0, 0], ["Ge", "4i", 0.3355, 0, 0.6692], ["Te", "2c", 0, 0, 0.5], ["S", "4i", 0.3313, 0, 0.1637]], "relaxed_in": "r²SCAN+rVV10", "starting_structure": "a calculated one from the Alexandria database"}, "values": {"unscreened_plasma_energy_of_free_electrons_eV": 2.13, "least_unscreened_plasma_energy_over_polarisations_eV": 1.92, "polarisation_of_plasmon_and_onset": "in the direction in which the crystal conducts best", "lowest_plasmon_eV": 15.79, "interband_onset_eV": null, "reflectance_percent": {"450 nm": 34, "550 nm": 34, "633 nm": 38, "650 nm": 38}, "permittivity_at_633_nm": {"ε1": 4.7, "ε2": 10}, "interband_ε2": {"0.5 eV": 15, "0.75 eV": 14, "1 eV": 14, "1.25 eV": 14, "1.5 eV": 12, "2 eV": 9.9, "3 eV": 8.4, "5 eV": 7.8}, "colour_CIELAB": {"L*": 65, "a*": 2, "b*": 1, "C*": 3}, "sunlight_absorbed_by_an_opaque_piece_percent": 61, "daylight_through_a_10_nm_film_percent": 43, "width_of_hyperbolic_range_eV": 0.0, "absorption_of_a_small_sphere_in_water_um2_per_um3": {"400 to 700 nm": 16, "700 to 1350 nm": 6.7}, "mean_interband_ε2_from_800_to_2500_nm": 14}, "ground_state": {"method": "r²SCAN+rVV10", "program": "dft", "energy_above_hull_meV_per_atom": 54, "magnetic_order": "none"}, "notes_on_the_results": {"notes": ["The free electrons' plasma energy is 2.13 eV (2.2 at 42° from a, 2.2 along b and 1.9 at 28° from c). The plasmon is given for light polarised in the direction in which the crystal conducts best. That polarisation's ε₁ first rises through zero at 0.42 eV, but with an ε₂ of 24 that is too damped to count as a plasmon. The lowest zero that is sharp, or has little loss, is the plasmon at 15.79 eV.", "For light polarised in the direction in which the crystal conducts best, the ε₂ of the transitions between bands is already over 1 at 0.3 eV, the lowest energy that is looked at, so no onset is given. A clear window, in which it stays under 1 just above the plasmon, is looked for only where the plasmon lies under 5 eV.", "The absorption of a small sphere of it in water has no strong, clear peak between 0.5 and 5 eV, but rises to 46 μm² per μm³ by 5 eV. The sphere's plasmon needs ε₁ near −3.5 and a small ε₂.", "From 6.03 eV to 7.06 eV, ε₁ is negative for one polarisation and positive for another. But to count as hyperbolic it has to be larger in size than ε₂ in both, and no such range is 0.05 eV wide. Within that stretch it comes nearest at 6.60 eV, where ε is −1.3 + 7.6i along b and 1.1 + 7.0i at 37° from a."]}, "run_times": {"this_property": ["r²SCAN+rVV10 single point with independent-particle optics (12 atoms, 240 k-points, 120-point k-mesh for the optics, 182 bands, k·p interpolation between the k-points): 67 s on 16 vCPUs (AMD EPYC)."]}}